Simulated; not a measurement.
{"step": "AlCpI2* → AlCpI* + I*", "abbreviations": {"Cp": "cyclopentadienyl, C5H5"}, "face": "IrAl(110)", "about": "Part of a network of reactions for the thermal atomic layer deposition of IrAl on itself. The slab was cut from the crystal at rev-vdW-DF2's lattice (a = 3.006 Å), and is 6.5 Å thick, with its lowest 50% of atoms held and Al and Ir outermost. In rev-vdW-DF2 it had the lowest surface energy, by only 1 to 3%, of 8 endings of 5 low-index faces that aren't polar, each in its smallest cell, at chemical potentials midway between those of the film's equilibria with its two neighbouring solids. In rev-vdW-DF2's tests of this slab with Cl, CO and an adatom, a finer k-mesh than the energies' moved an energy of adsorption by up to 0.04 eV (2.2%), a wider cell (where the site was the same) by 0.02 eV (1.0%), and more held layers by 0.08 eV (4.1%), where the percentages are of those energies' mean size.", "method": "Plane-wave PAW DFT in our DFT code. rev-vdW-DF2 made the structures and vibrations, from starts that learned potentials proposed, and r²SCAN+rVV10, optB88-vdW and RPBE are single points on those structures. optB88-vdW is close kin to rev-vdW-DF2, so their agreement shows little, and RPBE has no dispersion, so it binds large fragments too weakly. A star marks what is adsorbed. Each fragment is alone in its cell on a clean face, where a film that grows is crowded and rough. Energies are electronic, with no zero-point energy unless they say so. The slab is Al32Ir32, with its lowest 32 atoms held, in a cell of 1.02 nm² by 25 Å, with a dipole correction. Its k-mesh is 2×2 shifted for structures and 3×3 for energies, which are extrapolated from a Gaussian smearing of 0.2 eV. Each energy had a search for lower electronic states. rev-vdW-DF2's also tested for a magnet, and the other methods have spin only where it found one. Wavenumbers are with the slab held still, so by the reduced mass the stretch of a bond to one of its atoms is too low, by up to about half where that atom is much the lighter. Reactants and products are each at their lowest found, and apart, from runs that aren't among those timed here. Free molecules and solids were relaxed in rev-vdW-DF2 too, in cells and meshes of their own, and each method has one cutoff for them and the slab. Atoms count as bonded within 1.22 times the sum of their covalent radii plus 0.1 Å, and hollows of different stacking aren't told apart.", "search": "The learned potential PET-MAD began 18 scans and 40 guesses with the bonds half made, and refined the lowest, which it also tried at 24 other places. Another learned potential climbed from 32 copies of the lowest tops. DFT tried 2 of the lowest paths, and a lower one may exist. Moves between sites and conformers are taken to be faster than the step. One calculator jumped between all these structures, which is the likely cause of any warning on its trajectory's energy.", "known_errors": ["Against 15 barriers of small molecules on Ru, Rh, Ir and NiAl, derived from measurements (three are those of functionals that match molecular beams, one of them RPBE), the mean absolute error was 0.41 eV (46% of the mean size) in rev-vdW-DF2, 0.50 (55%) in r²SCAN+rVV10, 0.35 (39%) in optB88-vdW and 0.16 (18%) in RPBE. On average rev-vdW-DF2 put the 7 from the gas 0.56 eV (77%) too low, the 5 splittings on the surface 0.29 eV (31%) too low and the 3 recombinations 0.28 eV (22%) too high. In rev-vdW-DF2, 29 differences between them of over 0.2 eV (0.87 on average) were 58% off, and 86% had the right sign. So rev-vdW-DF2 missed our pass mark (0.2 eV and 25%, with differences under 50% off and 85% right in sign). RPBE met it. Trends between faces are barely tested. No measured case had a halogen, a precursor or a large ligand, or was on Mo or a silicide.", "In all 26 whole reactions that were checked against tabulated enthalpies (of metal halides, carbonyls and RuO₄), all four methods put the way from the gaseous precursor to the film too far uphill, by a mean 1.6 to 1.9 eV a molecule (47% to 57% of the mean size). Their spread doesn't show this error, and how it's shared among the steps is unknown.", "A random 162 steps were searched again on PET-MAD alone, about three times as hard and from another seed. In rev-vdW-DF2 its top was over 0.1 eV lower (about 14% of a typical barrier) in 24, and that much higher in 11. Only 10 of the lower ones were converged saddles that lead to the products, and those were at most 0.5 eV lower.", "As a test of the program alone, VASP made r²SCAN+rVV10 single points on the same structures for 1099 steps of smaller fragments without spin. Its barriers differed from our DFT code's by a mean 0.004 eV (0.6% of their mean size), and by at most 0.03."], "outcome": "In DFT a rough band between a minimum of the reactants and one of the products showed no saddle above both, so the top is the highest minimum on it.", "top_above_the_reactants_eV": {"r²SCAN+rVV10": 0.3, "optB88-vdW": 0.29, "RPBE": 0.47}, "top_above_the_free_molecule_eV": {"rev-vdW-DF2": -3.4, "r²SCAN+rVV10": -3.8, "optB88-vdW": -3.14, "RPBE": -1.21, "range": "2.59 eV, 90% of their mean size (0.66 eV without RPBE)", "signs": "agree"}, "reaction_energy_eV": {"rev-vdW-DF2": -0.44, "r²SCAN+rVV10": -0.53, "optB88-vdW": -0.35, "RPBE": -0.51, "range": "0.18 eV, 39% of their mean size (0.18 eV without RPBE)", "signs": "agree"}, "rates": {"about": "By transition-state theory, at kT/h over the highest in free energy of the top and the two sides, with no tunnelling, diffusion or count of equivalent paths. Where two fragments meet, a constant is per site, and is to be multiplied by both coverages. The adsorbate's atoms vibrate harmonically on a rigid slab, with imaginary modes and those under 50 cm⁻¹ raised to that, which understates the entropy of what is loosely bound.", "°C": [200, 300, 400], "forward": {"rev-vdW-DF2_zero_point_change_to_the_top_eV": -0.01, "rev-vdW-DF2_prefactor_over_the_top_at_300_°C_per_s": "2.0e+13", "log10_rate_constant_per_s": {"rev-vdW-DF2": [10.6, 11.2, 11.6], "r²SCAN+rVV10": [10.1, 10.8, 11.2], "optB88-vdW": [10.2, 10.9, 11.3], "RPBE": [8.3, 9.3, 10.0], "range": [2.3, 1.9, 1.6], "range_without_RPBE": [0.5, 0.4, 0.4]}}, "backward": {"rev-vdW-DF2_zero_point_change_to_the_top_eV": 0.0, "rev-vdW-DF2_prefactor_over_the_top_at_300_°C_per_s": "1.8e+13", "log10_rate_constant_per_s": {"rev-vdW-DF2": [5.9, 7.3, 8.2], "r²SCAN+rVV10": [4.4, 6.0, 7.2], "optB88-vdW": [6.4, 7.7, 8.6], "RPBE": [2.9, 4.8, 6.1], "range": [3.5, 2.9, 2.5], "range_without_RPBE": [2.0, 1.7, 1.4]}}, "from_the_gas": {"about": "Of an ideal gas that is trapped at every collision, and then either leaves or takes this step, on 15 sites a nm².", "collisions_per_site_and_s_at_10_Pa": [4300.0, 3900.0, 3600.0], "log10_chance_per_collision": {"rev-vdW-DF2": [0.0, 0.0, 0.0], "r²SCAN+rVV10": [0.0, 0.0, 0.0], "optB88-vdW": [0.0, 0.0, 0.0], "RPBE": [0.0, 0.0, 0.0], "range": [0.0, 0.0, 0.0], "range_without_RPBE": [0.0, 0.0, 0.0]}}}, "in_rev-vdW-DF2": {"apart": {"AlCpI2*": "Al to 1 Al and 1 Ir; C to 1 Ir (×4); C to 1 Al; I to 1 Ir", "AlCpI*": "Al to 2 Al and 2 Ir; C to 1 Ir (×4); C to 1 Al", "I*": "I to 1 Al and 2 Ir"}, "along_the_path": {"before": {"eV_against_the_top_on_the_structures_mesh": 0.0, "parting_Al1–I13_Å": 3.0, "bonded": "Al to 1 Al and 1 Ir; C to 1 Ir (×4); I to 1 Ir (×2)"}, "top": {"eV_against_the_top_on_the_structures_mesh": 0.0, "parting_Al1–I13_Å": 3.0, "bonded": "Al to 1 Al and 1 Ir; C to 1 Ir (×4); I to 1 Ir (×2)"}, "after": {"eV_against_the_top_on_the_structures_mesh": -0.33, "parting_Al1–I13_Å": 5.69, "bonded": "Al to 1 Al and 2 Ir; C to 1 Ir (×4); I to 1 Ir; I to 1 Al and 2 Ir"}}, "at_the_top": {"bonds_to_the_slab_Å": {"Al1–Ir(s)": [2.38], "Al1–Al(s)": [2.71], "C2–Ir(s)": [2.21], "C4–Ir(s)": [2.23], "C6–Ir(s)": [2.2], "C8–Ir(s)": [2.28], "I12–Ir(s)": [2.85], "I13–Ir(s)": [2.86]}, "own_bonds_Å": {"C2–C4": 1.45, "C4–C6": 1.51, "C6–C8": 1.45, "Al1–C10": 2.07, "C2–C10": 1.51, "C8–C10": 1.54, "Al1–I12": 2.71, "Al1–I13": 3.0}, "bader_charge_e": -0.01, "bader_charges_e": {"Al1": 1.91, "C2": -0.12, "C4": -0.19, "C6": -0.15, "C8": -0.14, "C10": -0.62, "I12": -0.49, "I13": -0.42}, "work_function_eV": {"clean": 5.22, "with_it": 4.32}, "d_band_centre_of_the_bonded_atoms_when_clean_eV": -1.69, "largest_move_of_a_slab_atom_Å": 0.22, "wavenumbers_cm-1": "33 37 44 56 77 93 146 168 176 252 281 315 355 373 419 581 589 732 749 852 859 865 903 938 963 967 1017 1031 1041 1140 1213 1244 1296 1317 2823 3038 3048 3061 3075", "structure_Å": "Al1 0.00 0.00 1.94; C2 -2.72 1.29 2.03; H3 -3.23 0.42 2.46; C4 -3.43 2.55 1.90; H5 -4.43 2.70 2.30; C6 -2.42 3.66 1.94; H7 -2.66 4.59 2.46; C8 -1.11 3.05 2.03; H9 -0.28 3.59 2.50; C10 -1.28 1.56 2.40; H11 -1.20 1.55 3.51; I12 2.25 1.33 2.67; I13 -1.40 -2.56 2.64; Al(s) -0.61 1.53 -0.22; Ir(s) 0.27 -0.87 -0.27; Ir(s) -3.24 1.56 -0.10; Ir(s) -1.51 3.89 -0.05; Ir(s) 1.98 1.58 -0.16; Ir(s) -1.41 -3.32 -0.12"}}, "notes": ["No barrier was sought between the gas and its adsorbed state."], "doubts": ["Some of these results are doubtful; see the notes after them."], "notes_on_the_results": {"doubts": ["AlCpI2* has a ring that lies on the slab, and holds its Al by only one carbon, so it's well on the way to splitting.", "AlCpI* has a ring that lies on the slab, and holds its Al by only one carbon, so it's well on the way to splitting."]}, "run_times": ["a search for a fragment's poses with the learned potential PET-MAD (77 atoms): 611 s on 16 vCPUs (AMD EPYC).", "a search for a step's saddles with the learned potential PET-MAD (77 atoms): 648 s on 16 vCPUs (Intel Xeon).", "rev-vdW-DF2 search for a saddle and its ends in our DFT code, with the learned potential PET-MAD choosing the steps (77 atoms): 959 s on 16 vCPUs (AMD EPYC).", "rev-vdW-DF2 relaxation of a slab in our DFT code (64 atoms): 18 s on 16 vCPUs (AMD EPYC).", "rev-vdW-DF2 single point on a slab in our DFT code, with a search for lower electronic states, 3 runs (64 to 77 atoms): 13 to 352 s each on 16 vCPUs (AMD EPYC).", "r²SCAN+rVV10 single point on a slab in our DFT code, with a search for lower electronic states, 2 runs (64 to 77 atoms): 79 to 240 s each on 16 vCPUs (AMD EPYC, Intel Xeon).", "optB88-vdW single point on a slab in our DFT code, with a search for lower electronic states, 2 runs (64 to 77 atoms): 30 to 103 s each on 16 vCPUs (AMD EPYC, Intel Xeon).", "RPBE single point on a slab in our DFT code, with a search for lower electronic states, 2 runs (64 to 77 atoms): 19 to 32 s each on 16 vCPUs (AMD EPYC).", "searches for saddles and their ends with a learned potential, and not DFT (77 atoms): 7 s on one shared H100.", "rev-vdW-DF2 force constants of an adsorbate by finite differences in our DFT code, 3 runs (77 atoms): 297 to 704 s each on 16 vCPUs (AMD EPYC, Intel Xeon)."]}